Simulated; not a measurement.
{"formula": "TiTaNi", "space_group": "Fddd", "property": "Bader charges", "method": {"name": "r²SCAN, with Bader's analysis of the density", "program": "our DFT code", "known_error": "In our tests on over 100 crystals, our DFT code's and VASP's mean charges of an element differed by 0.01 e in the median, and by about 0.3 e at most, in perchlorates, where our DFT code's match a calculation with all the electrons."}, "notes": ["A Bader charge is not an oxidation state: in a salt it's usually smaller, and in an alloy it also counts how the atoms share the space.", "Our own script averages the atoms' charges, and gives any maximum of the density on a bond between two like atoms of a non-metal or metalloid to those atoms.", "Electrons between the atoms, as in an electride, count as an atom's unless the density has a maximum there.", "The values leave out spin–orbit coupling."], "caution": "The crystal's structure or ground state is in some doubt; see the notes after the results.", "structure": {"origin_choice": 2, "cell": {"a": 4.819, "b": 8.399, "c": 17.859}, "sites": [["Ti", "16g", 0.125, 0.125, 0.0473], ["Ta", "16f", 0.125, 0.4548, 0.125], ["Ni", "16g", 0.125, 0.125, 0.5006]], "relaxed_in": "r²SCAN", "starting_structure": "a calculated one from the Alexandria database"}, "values": {"mean_charges_e": {"Ti": 1.21, "Ta": 0.14, "Ni": -1.35}, "mean_basin_volumes_Å3": {"Ti": 11.1, "Ta": 18.6, "Ni": 15.5}}, "ground_state": {"method": "r²SCAN", "program": "our DFT code", "energy_above_hull_meV_per_atom": 16, "magnetic_order": "ferromagnetic", "kind_of_order_is_decided_in_this_method": false}, "notes_on_the_results": {"notes": ["The remaining notes are on the crystal's structure and ground state.", "Another structure of this formula, one from Alexandria in space group Fmmm, lies 9 meV per atom below the crystal.", "The magnetic order is undecided, since the lowest states are too close to rank with confidence. DFT often gives a metal weak moments that the real one lacks, so this one's may not be real."]}, "run_times": {"this_property": ["Our DFT code, r²SCAN single point with Bader charges (12 atoms, 480 k-points, spin-polarised): 60 s on 16 vCPUs (AMD EPYC)."]}}